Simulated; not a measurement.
{"formula": "Na3AgH4", "space_group": "Pmn2_1", "property": "Bader charges", "method": {"name": "r²SCAN, with Bader's analysis of the density", "program": "our DFT code", "known_error": "In our tests on over 100 crystals, our DFT code's and VASP's mean charges of an element differed by 0.01 e in the median, and by about 0.3 e at most, in perchlorates, where our DFT code's match a calculation with all the electrons."}, "notes": ["A Bader charge is not an oxidation state: in a salt it's usually smaller, and in an alloy it also counts how the atoms share the space.", "Our own script averages the atoms' charges, and gives any maximum of the density on a bond between two like atoms of a non-metal or metalloid to those atoms.", "The remaining notes are on the crystal's structure and ground state.", "The gap in r²SCAN is typically 20 to 30% too narrow, by our tests."], "structure": {"cell": {"a": 7.009, "b": 6.101, "c": 5.585}, "sites": [["Na", "2a", 0, 0.1267, 0], ["Na", "4b", 0.2453, 0.3253, 0.4985], ["Ag", "2a", 0, 0.8136, 0.4972], ["H", "2a", 0, 0.1043, 0.5884], ["H", "2a", 0, 0.8023, 0.1703], ["H", "4b", 0.2228, 0.684, 0.5931]], "relaxed_in": "r²SCAN", "starting_structure": "a calculated one from the Alexandria database"}, "values": {"mean_charges_e": {"Na": 0.83, "Ag": -0.04, "H": -0.61}, "mean_basin_volumes_Å3": {"Na": 10.7, "Ag": 29.8, "H": 14.4}}, "ground_state": {"method": "r²SCAN", "program": "our DFT code", "energy_above_hull_meV_per_atom": 42, "magnetic_order": "none"}, "run_times": {"this_property": ["Our DFT code, r²SCAN single point with Bader charges (16 atoms, 160 k-points): 35 s on 4 vCPUs (Intel Xeon)."]}}